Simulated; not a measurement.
{"property": "capture of carriers at a defect's level", "host": "α-Al₂O₃", "formula": "Al2O3", "space_group": "R-3c", "defect": "F on a site of O next to an interstitial H", "symbol": "F_O–H_i", "level": "(+2/+1)", "method": "Every value is calculated by DFT, and not measured, in our plane-wave PAW DFT code. Each is under its method's name: the screened hybrid HSE06; DD-r²SCAN, which is r²SCAN with a share of 1/ε∞ = 0.322 of unscreened exact exchange; the middle-range hybrid HISS; or plain r²SCAN, whose gap is too narrow. The cell has 190 sites, on r²SCAN's lattice, with one mean-value k-point and smooth cutoffs centred on 510 eV (HSE06 and HISS) and 570 eV (DD-r²SCAN and r²SCAN). Each charge's start came from a search of many sites, shapes and spins in r²SCAN and HSE06, on an earlier build. HSE06 relaxed those starts. To find two states that a downhill path joins, one charge's structure is then given the other charge and relaxed. Each method relaxed both states at those spins, and followed each along the line through the minima, with closed shells kept unpolarised. Lower electronic states were searched for at both minima's structures, and not at the other points. The points take a looser SCF tolerance than the default, which moved a test's energy by under 0.2 meV. Where the carrier leaves its orbital on the defect, the difference of the two curves is extended as a straight line. Levels have Kumagai and Oba's correction (Phys. Rev. B 89, 195205), and count from that method's own band edges. The ions beyond the cell are added, as a second vibration that a point charge displaces, to the relaxation energies, Huang–Rhys factors, light, barriers and cross-sections. Cross-sections follow Alkauskas, Yan and Van de Walle (Phys. Rev. B 90, 075202), on each method's anharmonic curves. All take HSE06's electron–phonon coupling with the bands within 26 meV of the edge, uncorrected for the cell's charge, and a point charge's Sommerfeld factor at HSE06's harmonic mean mass. That analysis is by our own code. There is no spin–orbit coupling, dispersion term, vibrational entropy or narrowing of the gap by vibrations.", "lab_check": {"result": "This kind missed most of the marks that were set before it was compared with measurements. Only its levels passed. The figures are HSE06's, mostly for Si, Ge and GaN, and no gate oxide or silicon nitride was checked.", "levels": "Passed in HSE06 and DD-r²SCAN, and missed in the other two. 55 of 57 were found, and missed by 0.13 eV on average (10% of the gap), and by up to 0.67. DD-r²SCAN's missed by 0.13, HISS's by 0.18 and r²SCAN's by 0.28. Differences within a host missed by 0.14 eV, which is 90% of their mean size, though those over 0.2 eV had the right sign in 93% of pairs. The only three in oxides (Ga₂O₃ and ZnO) were all about 0.4 eV too shallow (34 to 71% of their depth). HSE06's gaps of GaN and AlN are 8% too narrow, and the other hybrids' 5 to 16% too wide. Oxides' gaps may be further off.", "relaxation_energies": "Missed. 20 were too large by 0.17 eV on average (53% of the measured mean), as an offset and not a factor, and the other hybrids' were larger still. In GaN about 0.07 eV of that comes from how the measured ones are defined. Changes within a host were good to 28%, and those over 0.1 eV had the right sign in 96% of pairs. Ten phonon energies were 37% too low, largely as they leave out the ions beyond the cell.", "light": "Missed. All 16 energies were too low, by 0.45 eV on average (17%; DD-r²SCAN's missed by 12% and HISS's by 11%) and by up to 1.3 in ZnO, though changes over 0.2 eV within a host all had the right sign. Ten widths in GaN were within 11% on average, but their order was unreliable.", "cross_sections": "Missed badly. 30 of 44 got a value. The 16 that release under three times their relaxation energy were off by a median factor of 10, and by up to 10⁵. The other 14 were off by a median factor of about 6,000, and by up to 10¹⁰ or more, nearly all too low, as were all 7 at attractive centres.", "barriers": "Missed. The cross-sections' own had a value for only 11, which missed by 0.02 eV on average, or as much as their size. Of the 16 classical barriers on the curves, 8 were under 0.1 eV, and the rest were 0.12 to 2.3 eV. So a high barrier or a small cross-section here doesn't show that the real capture is slow."}, "known_error": "A random sample, of 69 levels of 25 defects, was repeated in HSE06 in a cell about twice as large, at one k-point. In gaps over 2 eV the levels moved by 0.3% of the gap on average, the relaxation energies by 1.5% of their mean and the barriers by 5% of theirs. In narrower gaps those were 1.3%, 7% and 27%, the last mostly in a few cases. Cross-sections typically moved under twofold, but at worst by over 10⁵ (in Ge). By the later, fuller set of those repeats, about one in nine distances between the minima, and one in seven Huang–Rhys factors, moved by 10% or more. Searching 26 crossings in all coordinates changed their barriers by about 20% of their mean, and lowered 5 by over 0.1 eV. In a small cell, VASP's HSE06 repeated 172 sums of the two relaxation energies to 0.3% of their mean in the wider gaps, and to 0.5% in the narrower. In one more it ended in another electronic state, and was 55% higher. A barrier that rests on an extended curve is rough. Searching 61 defects again, with three times the random moves, found a lower state at 7 of their 183 stable charges (4%).", "definitions": "Q is the mass-weighted distance along the straight line from the higher charge's minimum (x = 0) to the lower's (x = 1). A charge's relaxation energy is its energy at the other's structure above its own minimum. Its phonon energy is from the cell's curvature along Q about that minimum, and its Huang–Rhys factor counts the phonons in its relaxation. A barrier on the curves is the least classical energy at which the two states meet, with the carrier at its band's edge. Tunnelling or a crossing off the line can make a real activation energy far lower, and a repulsive centre's field adds to it. Marcus's is (released − λ)²/4λ, for the mean relaxation energy λ, where the two are within twofold. A capture is inverted if it releases more than the final charge's relaxation energy. Light's energies are vertical ones, between the level and that band's edge. They're given where they lie in the gap and both charges keep the carrier on the defect, and don't show that it glows. A width is at half height, for a Gaussian. It takes one vibration along the line for all those in the cell, and so is narrower than they would give wherever soft and stiff ones both take part. A cross-section is for direct capture by many phonons alone, into one final structure, and is the coefficient over √(3kT/m), with the density-of-states mass. It leaves out capture through excited or hydrogen-like states, other vibrations, Auger capture and light, so a real one can be far larger. The carrier is taken to be in its band, though many oxides trap holes by themselves. A host's atom between the sites, with an empty site beside it, has sometimes just swung aside by about 1 Å, with its bonds whole. A small v is a vacancy.", "notes_with_values_in_HSE06_unless_they_name_another_method": ["Some of these results are doubtful; see the notes after them."], "band_gap_eV": {"HSE06": 8.11, "DD-r²SCAN": 10.15, "HISS": 9.45, "r²SCAN": 7.15}, "level_above_valence_band_eV": {"HSE06": 5.71, "DD-r²SCAN": 6.74, "HISS": 6.43, "r²SCAN": 4.73}, "distance_between_the_minima_u½Å": {"HSE06": 2.32, "DD-r²SCAN": 2.32, "HISS": 2.31, "r²SCAN": 2.32}, "longest_move_of_an_atom_Å": {"HSE06": 0.99, "DD-r²SCAN": 0.99, "HISS": 0.99, "r²SCAN": 0.99}, "part_of_each_relaxation_energy_from_ions_beyond_the_cell_eV": 0.39, "states": [{"charge": 2, "net_spin_μB": 0, "structure_in_HSE06": "One F lies on a 4-fold site of O, with 4 Al at 1.94 to 2.22 Å. One H lies between the sites, with 1 O at 0.99 Å. Those two atoms are 2.57 Å apart.", "relaxation_energy_eV": {"HSE06": 4.53, "DD-r²SCAN": 4.9, "HISS": 4.97, "r²SCAN": 4.2}, "phonon_energy_meV": {"HSE06": 137, "DD-r²SCAN": 144, "HISS": 145, "r²SCAN": 133}, "Huang_Rhys_factor": {"HSE06": 34.0, "DD-r²SCAN": 35.0, "HISS": 35.0, "r²SCAN": 32.0}}, {"charge": 1, "net_spin_μB": 1, "structure_in_HSE06": "One F lies on a 4-fold site of O, with 4 Al at 1.93 to 2.20 Å, 1 H at 2.01 Å and 1 O at 2.50 Å. One H lies between the sites, with 2 Al at 1.94 to 2.02 Å, 5 O at 1.99 to 2.06 Å and 1 F at 2.01 Å. Those two atoms are 2.01 Å apart.", "relaxation_is_a_rough_one_from_an_extended_curve_in": "HSE06, DD-r²SCAN, HISS and r²SCAN", "relaxation_energy_eV": {"HSE06": 4.41, "DD-r²SCAN": 4.51, "HISS": 4.54, "r²SCAN": 4.35}, "phonon_energy_meV": {"HSE06": 70, "DD-r²SCAN": 72, "HISS": 72, "r²SCAN": 70}, "Huang_Rhys_factor": {"HSE06": 61.0, "DD-r²SCAN": 61.0, "HISS": 61.0, "r²SCAN": 60.0}}], "electron_capture": {"reaction": "F_O–H_i(+2) + e⁻ → F_O–H_i(+1)", "centre": "attractive", "energy_released_eV": {"HSE06": 2.4, "DD-r²SCAN": 3.41, "HISS": 3.01, "r²SCAN": 2.42}, "barrier_rests_on_an_extended_curve_in": "HSE06, DD-r²SCAN, HISS and r²SCAN", "Marcus's_barrier_eV": {"HSE06": 0.24, "DD-r²SCAN": 0.09, "HISS": 0.16, "r²SCAN": 0.2}, "absorbed_light_that_frees_the_carrier_eV": {"HSE06": 6.93, "DD-r²SCAN": 8.31, "HISS": 7.98, "r²SCAN": 6.62}, "doubts_on_the_cross_section": "An attractive centre often captures much faster through its hydrogen-like states.", "direct_multiphonon_cross_section_at_300_K_cm²": {"HSE06": 4.2e-17, "DD-r²SCAN": 1.5e-14, "HISS": 1.1e-15, "r²SCAN": 6.5e-17}, "its_range_among_the_hybrids_in_decades": 2.6, "in_HSE06": {"coupling_eV_per_u½Å": 0.049, "coupling_taken_at": "F_O–H_i(+1)", "Sommerfeld_factor_at_300_K": 20.0, "coefficient_at_300_K_cm³_per_s": 8e-10, "cross_section_cm²": {"150 K": 7e-17, "450 K": 5.9e-17}, "its_activation_energy_near_300_K_eV": 0.0}}, "hole_capture": {"reaction": "F_O–H_i(+1) + h⁺ → F_O–H_i(+2)", "centre": "repulsive", "energy_released_eV": {"HSE06": 5.71, "DD-r²SCAN": 6.74, "HISS": 6.43, "r²SCAN": 4.73}, "barrier_on_the_curves_eV": {"HSE06": "not found, as the level stops moving", "DD-r²SCAN": "not found, as the level stops moving", "HISS": "not found, as the level stops moving", "r²SCAN": 0.09}, "Marcus's_barrier_eV": {"HSE06": 0.09, "DD-r²SCAN": 0.22, "HISS": 0.15, "r²SCAN": 0.01}, "emitted_light_eV": {"HSE06": 1.18, "DD-r²SCAN": 1.84, "HISS": 1.47, "r²SCAN": 0.53}, "its_width_at_0_K_eV": {"HSE06": 0.7, "DD-r²SCAN": 0.72, "HISS": 0.72}, "doubts_on_the_cross_section": "In r²SCAN the curves cross close to the minimum at which the coupling was taken, where a coupling that is linear in the move vanishes, so the cross-section may be off tenfold or more, mostly by being too small.", "direct_multiphonon_cross_section_at_300_K_cm²": {"r²SCAN": 1.1e-20}, "in_HSE06": {"coupling_eV_per_u½Å": 0.017, "coupling_taken_at": "F_O–H_i(+1)", "Sommerfeld_factor_at_300_K": 0.0013}}, "agreement_between_methods": {"the_level_lies": {"in the gap's upper half": "HSE06, DD-r²SCAN, HISS and r²SCAN"}, "the_electron's_capture_is": {"not inverted": "HSE06, DD-r²SCAN, HISS and r²SCAN"}, "the_hole's_capture_is": {"inverted": "HSE06, DD-r²SCAN, HISS and r²SCAN"}, "range_of_λ_among_the_hybrids_as_percent_of_its_mean": 6}, "atoms_in_HSE06": {"orbital_that_takes_the_carrier": "By Löwdin's projections at x = 0.44 and one k-point, which can make like atoms differ, it has 47% on H1 (mostly s), 20% on O1 (mostly p) and 7% on O2 (mostly p), and 1% on the half of the atoms that is furthest from the defect.", "bonds_and_near_distances_that_change_most_Å_from_+2_to_+1": ["O1–H1 0.994 → 1.993", "O1–Al7 2.245 → 1.963", "O1–Al3 2.214 → 1.993", "O2–Al8 2.088 → 1.961", "O6–Al1 1.831 → 1.937", "Al1–F1 1.935 → 2.025"], "columns": "atom | place at x = 0, in Å from the defect's middle | move to x = 1, in Å | moments at x = 0 and 1, in μB | Bader charges likewise", "nearest_atoms": ["F1 | -0.30 1.17 0.43 | -0.06 0.09 0.05 | 0.00 0.04 | -0.95 -0.95", "H1 | 0.30 -1.17 -0.43 | 0.17 0.96 -0.17 | 0.00 0.42 | 0.62 -0.07", "O1 | -0.23 -1.50 0.34 | -0.03 -0.24 0.11 | 0.00 0.08 | -1.55 -1.70", "O2 | 1.33 -1.59 -1.70 | 0.09 -0.03 -0.08 | 0.00 0.05 | -1.70 -1.71", "Al1 | 0.58 -0.21 1.45 | -0.02 -0.11 -0.12 | 0.00 0.07 | 2.59 2.59", "Al2 | 0.56 2.63 -0.52 | 0.00 0.01 0.00 | 0.00 0.01 | 2.59 2.59", "Al3 | 0.51 -3.11 -0.99 | -0.02 0.12 0.08 | 0.00 0.01 | 2.58 2.59", "O3 | -1.17 -0.29 -1.75 | -0.03 -0.01 -0.01 | 0.00 0.06 | -1.72 -1.71", "Al4 | -1.99 1.16 1.80 | 0.01 0.00 0.00 | 0.00 0.00 | 2.59 2.59", "Al5 | -1.99 1.18 -1.00 | -0.01 -0.01 0.01 | 0.00 0.01 | 2.59 2.59", "O4 | 2.11 -0.12 0.43 | 0.07 -0.01 0.01 | 0.00 0.08 | -1.72 -1.71", "Al6 | -1.98 -1.57 -0.49 | 0.08 -0.03 0.05 | 0.00 0.01 | 2.59 2.59", "O5 | 1.21 1.27 -1.75 | 0.03 0.03 -0.02 | 0.00 0.06 | -1.72 -1.71", "O6 | 1.24 1.05 2.60 | -0.03 -0.03 -0.04 | 0.00 0.00 | -1.72 -1.72", "Al7 | 0.54 -3.04 1.78 | -0.06 0.03 -0.04 | 0.00 0.00 | 2.59 2.59", "Al8 | 2.88 -1.60 -3.10 | -0.01 0.00 0.00 | 0.00 0.00 | 2.59 2.59"]}, "curves_in_HSE06": {"columns": "x | Q in u½Å | the cell's energy in eV above its own minimum, of F_O–H_i(+2) | of F_O–H_i(+1). Brackets mark a point that the curve leaves out, as one charge's electrons are changing their state there or before it, and a dash one that wasn't obtained.", "points": ["-0.51 | -1.18 | 2.295 | (4.415)", "-0.33 | -0.76 | 1.316 | (3.442)", "-0.21 | -0.48 | 0.586 | (2.711)", "-0.11 | -0.25 | 0.163 | (2.280)", "0.00 | 0.00 | 0.000 | (2.095)", "0.11 | 0.26 | 0.155 | (2.171)", "0.22 | 0.51 | 0.557 | (2.153)", "0.33 | 0.77 | 1.105 | 1.705", "0.44 | 1.03 | 1.712 | 1.164", "0.56 | 1.29 | 2.313 | 0.713", "0.67 | 1.54 | 2.870 | 0.382", "0.78 | 1.80 | 3.361 | 0.162", "0.89 | 2.06 | 3.782 | 0.039", "1.00 | 2.32 | 4.133 | 0.000", "1.21 | 2.80 | 4.640 | 0.130", "1.45 | 3.36 | 5.089 | 0.602", "1.68 | 3.90 | 5.527 | 1.418", "1.91 | 4.43 | 6.119 | 2.614"]}, "host_crystal": {"primitive_cell_Å": ["-4.7596 0.0000 0.0000", "2.3798 -4.1219 0.0000", "-2.3798 1.3740 4.3321"], "supercell_matrix": [[-2, -3, -1], [0, 2, -1], [3, 0, -1]], "nearest_image_Å": 12.7, "means_over_directions_in_r²SCAN": {"optical_permittivity": 3.1, "static_permittivity": 10.1, "mean_longitudinal_optical_phonon_meV": 108}, "masses_of_one_band_and_valley_in_HSE06": {"electron": {"density_of_states": 0.38, "harmonic_mean": 0.38}, "hole": {"density_of_states": 2.1, "harmonic_mean": 0.9}}}, "notes_on_the_results": {"notes_with_values_in_HSE06_unless_they_name_another_method": ["This F_O–H_i(+2) lies 0.21 eV above the lowest that was found at that charge, and so is metastable. The level between the two charges' lowest states is at 5.92 eV from the valence band's edge.", "F_O–H_i(+1) is never the lowest charge (a negative U), by at least 0.98 eV: +2 and 0 are equal at 4.94 eV from the valence band's edge.", "In the search for starts this pair at +2 lay above its separated parts at every Fermi level, so there it isn't bound, and would last only while they can't move.", "In HSE06, DD-r²SCAN and HISS the level stops moving along the line before it reaches the valence band. An excited state, which an extended curve may follow, or other motions could still take it there, so this doesn't show that holes are captured slowly.", "In HSE06, DD-r²SCAN, HISS and r²SCAN an atom moves by over 0.6 Å, so one straight vibration describes the change only roughly."]}, "run_times": ["HSE06 relaxation and search for lower electronic states in our DFT code, 4 runs (191 atoms): 18 to 22 s each on one H100.", "HSE06 in our DFT code: both charges' relaxations, the points of both curves, and the searches for lower electronic states (191 atoms): 183 s on one H100.", "HSE06 relaxation of the perfect supercell, and band edges in the primitive cell, in our DFT code (190 atoms): 22 s on one H200.", "HSE06 electron–phonon couplings with the band edges in our DFT code (191 atoms): 76 s on one H100.", "DD-r²SCAN in our DFT code: both charges' relaxations, the points of both curves, and the searches for lower electronic states (191 atoms): 236 s on one H100.", "DD-r²SCAN relaxation of the perfect supercell, and band edges in the primitive cell, in our DFT code (190 atoms): 15 s on one H100.", "HISS in our DFT code: both charges' relaxations, the points of both curves, and the searches for lower electronic states (191 atoms): 234 s on one H100.", "HISS relaxation of the perfect supercell, and band edges in the primitive cell, in our DFT code (190 atoms): 28 s on one H200.", "r²SCAN in our DFT code: both charges' relaxations, the points of both curves, and the searches for lower electronic states (191 atoms): 766 s on 32 vCPUs (AMD EPYC 9755).", "r²SCAN relaxation of the perfect supercell, and band edges in the primitive cell, in our DFT code (190 atoms): 20 s on 32 vCPUs (Intel Xeon)."]}